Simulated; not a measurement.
{"formula": "Hf2Mn2Ga", "space_group": "P4/mbm", "property": "electric field gradients and quadrupole couplings", "method": {"name": "r²SCAN", "program": "dft", "known_error": "In our tests on 74 crystals, none a known magnet or with a U, 83 quadrupole couplings lay typically 10% from the measured ones, but small ones can be far off, and in four salts with nearly degenerate d orbitals Fe's Mössbauer splittings were mostly 1.6 to 3 times too large."}, "notes": ["The gradients are for atoms at rest. Vzz is the tensor's principal value of largest size. A coupling is the size of eQVzz/h, for the isotope's tabulated quadrupole moment Q (Stone, IAEA, INDC(NDS)-0833, 2021).", "Spin–orbit coupling is left out, which can move the gradients at and beside Hf. In our tests it moved some heavy elements' by next to nothing, and Bi's in Bi₂Se₃ by over half.", "The gradients are those of the magnetic state, whose order, uneven filling of the orbitals or slight distortion can give a site a gradient or an asymmetry that the structure's symmetry forbids. Where it makes a site's atoms differ, the largest is given. An NQR line leaves out the hyperfine field of that order, which would split it.", "The remaining notes are on the crystal's structure and ground state.", "r²SCAN can give a metal moments that are too large, or that the real one lacks, and can choose the wrong order.", "r²SCAN's large moments on Mn made several metals' volumes over 5% too large in our tests."], "caution": "Some of these results are doubtful; see the notes after them.", "values": {"sites": {"Hf": {"Vzz_1e21_V_per_m2": -14.8, "asymmetry": 0.6, "isotope": "177Hf", "quadrupole_coupling_size_MHz": 1205, "highest_NQR_line_MHz": 248}, "Mn": {"Vzz_1e21_V_per_m2": 1.77, "asymmetry": 0.31, "isotope": "55Mn", "quadrupole_coupling_size_MHz": 14.2, "highest_NQR_line_MHz": 4.17}, "Ga": {"Vzz_1e21_V_per_m2": 7.19, "asymmetry": 0.0, "Vzz_axis": "along c", "isotope": "69Ga", "quadrupole_coupling_size_MHz": 29.7, "highest_NQR_line_MHz": 14.9}}}, "structure": {"cell": {"a": 6.827, "c": 3.689}, "sites": [["Hf", "4g", 0.17, 0.67, 0], ["Mn", "4h", 0.3697, 0.8697, 0.5], ["Ga", "2b", 0, 0, 0.5]], "relaxed_in": "r²SCAN", "starting_structure": "a guess, made by putting other elements into a known structure and scaling its cell"}, "ground_state": {"method": "r²SCAN", "program": "dft", "energy_above_hull_meV_per_atom": 184, "magnetic_order": "ferromagnetic"}, "notes_on_the_results": {"notes": ["By Löwdin's projections, Ga's p orbital along the axis of Vzz holds 0.80 electrons, and the two across it 0.97 each on average. These counts move charge from anions to cations, so they compare only between sites with like neighbours, and to about 0.03 electron. In our tests an imbalance of under 0.2 electron followed the gradient poorly.", "At Hf and Mn, a coarser mesh of k-points may change the gradient by up to a quarter, or by 0.04 × 10²¹ V/m² where it is small."]}, "run_times": {"this_property": ["r²SCAN single point with electric field gradients, 2 runs (10 atoms, spin-polarised): 75 s (1,078 k-points) and 3.0 min (2,160 k-points) on 16 vCPUs (Intel Xeon).", "r²SCAN single point (10 atoms, 504 k-points, spin-polarised): 2.4 min on 4 vCPUs (Intel Xeon).", "Together these used 77 vCPU-minutes."]}}